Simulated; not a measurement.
{"formula": "Hf3AuN", "space_group": "Cmcm", "property": "optical response and colour of a metal", "method": {"name": "r²SCAN", "program": "dft", "known_error": "In our tests on 21 metals, its reflectance near 633 nm missed the measured one by 4 percentage points in the median, but by 19 to 28 in copper, TiN and AuAl₂, and in an earlier test by 38 in VN."}, "notes": ["The spectrum is that of independent particles, without local fields or spin–orbit coupling. The free electrons' damping isn't calculated, but taken as 0.1 eV. The transitions between bands are smeared by 0.1 eV, and their lifetimes, which would smooth peaks and dips, are left out.", "A reflectance is a flat surface's at normal incidence, and the colour is that of its mirror reflection in daylight. They and ε are means over polarisations. The film is free-standing and has that mean ε, and the sunlight is AM1.5G. The sphere is far smaller than the wavelength, and a value for a range is a mean over photon energy. The dip is the lowest clear local minimum from 390 to 750 nm, and its place is only rough.", "r²SCAN puts the filled d bands of Au too high, so any transitions from them begin too low, in a true metal by some tenths of an eV.", "The lowest plasmon is taken as the first energy at which ε₁ rises through zero with an ε₂ under 2, or under 5 if that zero is sharp. The strongest peak of energy loss can lie far higher. Over 8 eV ε₁ often grazes zero, so the plasmon can be many eV wide, and another zero could have counted. Its energy hasn't been tested against measurement."], "structure": {"cell": {"a": 3.327, "b": 11.367, "c": 8.905}, "sites": [["Hf", "4c", 0, 0.0455, 0.25], ["Hf", "8f", 0, 0.3728, 0.0471], ["Au", "4c", 0, 0.7504, 0.25], ["N", "4a", 0, 0, 0]], "relaxed_in": "r²SCAN", "starting_structure": "a calculated one from the Alexandria database"}, "values": {"unscreened_plasma_energy_of_free_electrons_eV": 3.5, "least_unscreened_plasma_energy_over_polarisations_eV": 2.79, "polarisation_of_plasmon_and_onset": "along a", "lowest_plasmon_eV": 15.71, "interband_onset_eV": null, "reflectance_percent": {"450 nm": 48, "550 nm": 50, "633 nm": 49, "650 nm": 48}, "permittivity_at_633_nm": {"ε1": 5.9, "ε2": 19}, "dip_in_reflectance": {"wavelength_nm": 670, "reflectance_percent": 48}, "interband_ε2": {"0.5 eV": 30, "0.75 eV": 25, "1 eV": 28, "1.25 eV": 24, "1.5 eV": 18, "2 eV": 19, "3 eV": 10, "5 eV": 7.0}, "colour_CIELAB": {"L*": 76, "a*": -2, "b*": 2, "C*": 3}, "sunlight_absorbed_by_an_opaque_piece_percent": 48, "daylight_through_a_10_nm_film_percent": 24, "width_of_hyperbolic_range_eV": 0.0, "absorption_of_a_small_sphere_in_water_um2_per_um3": {"400 to 700 nm": 17, "700 to 1350 nm": 5.9}, "mean_interband_ε2_from_800_to_2500_nm": 25}, "ground_state": {"method": "r²SCAN", "program": "dft", "energy_above_hull_meV_per_atom": 0, "magnetic_order": "none"}, "notes_on_the_results": {"notes": ["The free electrons' plasma energy is 3.50 eV (4.3 along a, 2.8 along b and 3.2 along c). The plasmon is given for light polarised along a, where the crystal conducts best. That polarisation's ε₁ first rises through zero at 1.44 eV, but with an ε₂ of 18 that is too damped to count as a plasmon. The lowest zero that is sharp, or has little loss, is the plasmon at 15.71 eV.", "Up to 8 eV, the mean ε₂ of the transitions between bands has a local peak of 8.7 at 5.9 eV. For light polarised along a, the ε₂ of the transitions between bands is already over 1 at 0.3 eV, the lowest energy that is looked at, so no onset is given. A clear window, in which it stays under 1 just above the plasmon, is looked for only where the plasmon lies under 5 eV.", "At 633 nm, depending on the polarisation, it reflects 51% along a, 48% along b and 48% along c, a contrast of 3 points.", "Between 0.5 and 5 eV, a small sphere of it in water absorbs with its most prominent peak at 4.44 eV, where its cross-section for each volume is 43 μm² per μm³ and ε is 0.49 + 6.2i for the polarisation that absorbs most. The sphere's plasmon needs ε₁ near −3.5 and a small ε₂.", "From 0.47 eV to 1.43 eV, ε₁ is negative for one polarisation and positive for another, and that is the widest of several such stretches. But to count as hyperbolic it has to be larger in size than ε₂ in both, and no such range is 0.05 eV wide. Within that stretch it comes nearest at 0.75 eV, where ε is −14 + 28i along a, 16 + 33i along b and 4.3 + 23i along c."]}, "run_times": {"this_property": ["r²SCAN single point with independent-particle optics (10 atoms, 432 k-points, 216-point k-mesh for the optics, 185 bands, k·p interpolation between the k-points): 2.4 min on 4 vCPUs (AMD EPYC)."]}}